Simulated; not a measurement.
{"formula": "MgFeF4", "space_group": "C2/c", "property": "orbital make-up of the electronic states", "method": {"name": "r²SCAN+U (U = 2.5 eV on Fe), with Löwdin's projections of the states", "program": "our DFT code", "known_error": "In our tests on eleven compounds of Cr to Ni, VASP's U, which acts on other orbitals than our DFT code's, gave the d states 1 to 9 points more of the valence edge, in one made the lowest empty state another band's, and moved the d states' centre up by up to 0.4 eV and the anion's p down by up to 0.6 in the five where those were compared, while another choice of orbitals often changes a share by 10 to 60% of itself."}, "notes": ["Our DFT code projects the states on free atoms' orbitals, made orthogonal by Löwdin's method, and our own script averages over energy, so counts and shares are approximate.", "A shell's centre is the mean energy of the middle 80% of its filled states, over all its element's atoms, and its marks are the means around their 10% and 90% points. Its count includes its share of the bonds, so a formally empty shell has one too.", "What a shell has below the lowest energy that is counted, as in the 2s bands of N, O and F, is left out, so its count can be short.", "Energies are from the valence-band top, and states are counted down to −12 eV. A shell may have gaps between its marks, so its centre is a mean and needn't be a level. Weight in a distant band can pull a mark far out, and the centre too.", "The U lowers the filled states of the shell that it acts on and raises the empty ones, so these figures depend on its size.", "The shares of the highest filled and the lowest empty state are means over any states that are degenerate with them. Those within 0.3 eV can differ, since a flatter band nearby can outweigh that state.", "The rest of the states lies in shells that aren't named, such as most elements' outer s, or in no orbital, as between the atoms. At the lowest empty state it is so large that the named shells are a poor description. Most metals' empty p shells aren't projected on, so their neighbours' counts and shares take in part of that weight.", "The remaining notes are on the crystal's structure and ground state.", "In our tests on five chlorides and bromides, the gap in r²SCAN with a U was up to 1.5 eV too narrow. We have tested no fluoride, whose gap may be several eV too narrow.", "r²SCAN+U can choose the wrong magnetic order, or give one to a crystal that really has none."], "caution": "The crystal's structure or ground state is in some doubt; see the notes after the results.", "values": {"filled_shells": {"Fe 3d": {"electrons_per_atom": 6.1, "centre_eV": -3.27, "lower_mark_eV": -6.5, "upper_mark_eV": -0.3}, "F 2p": {"electrons_per_atom": 5.8, "centre_eV": -5.17, "lower_mark_eV": -6.8, "upper_mark_eV": -3.6}}, "shares_within_0.3_eV_of_the_valence_band_top_percent": {"Fe 3d": 95, "F 2p": 5}, "shares_within_0.3_eV_of_the_conduction_band_bottom_percent": {"Fe 3d": 92, "F 2p": 3, "the rest": 5}, "shares_of_the_highest_filled_state_percent": {"Fe 3d": 93, "F 2p": 6}, "shares_of_the_lowest_empty_state_percent": {"Fe 3d": 49, "F 2p": 1, "the rest": 50}}, "structure": {"cell": {"a": 6.861, "b": 10.843, "c": 4.915, "beta": 132.74}, "sites": [["Mg", "4e", 0, 0.0867, 0.25], ["Fe", "4e", 0, 0.654, 0.25], ["F", "8f", 0.1842, 0.2032, 0.1834], ["F", "8f", 0.2337, 0.0432, 0.7853]], "relaxed_in": "r²SCAN+U (U = 2.5 eV on Fe)", "starting_structure": "a calculated one from the Alexandria database"}, "ground_state": {"method": "r²SCAN+U", "program": "our DFT code", "energy_above_hull_meV_per_atom": 53, "magnetic_order": "antiferromagnetic", "kind_of_order_is_decided_in_this_method": false}, "notes_on_the_results": {"notes": ["The remaining notes are on the crystal's structure and ground state.", "The magnetic order is undecided, since the lowest states are too close to rank with confidence.", "The electrons with a U may settle in several states, and this is the lowest that a search found in this cell."]}, "run_times": {"this_property": ["Our DFT code, r²SCAN+U single point with density of states (24 atoms, 75 k-points, 660-point k-mesh for the density of states, spin-polarised): 62 s on 16 vCPUs (AMD EPYC)."]}}